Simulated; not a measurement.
{"formula": "C16H20Fe4MoN4O20", "space_group": "I-42m", "property": "orbital make-up of the electronic states", "method": {"name": "r²SCAN+rVV10, with Löwdin's projections of the states", "program": "our DFT code", "known_error": "In our tests on 61 crystals, our DFT code and VASP agreed within 0.05 eV on a centre and 1 point on a share nine times in ten, but another choice of orbitals often changes a share by 10 to 60% of itself, and typically moves a centre by 0.1 eV, or by 0.3 for an early metal's d and 0.7 for a metal's p."}, "notes": ["Our DFT code projects the states on free atoms' orbitals, made orthogonal by Löwdin's method, and our own script averages over energy, so counts and shares are approximate.", "A shell's centre is the mean energy of the middle 80% of its filled states, over all its element's atoms, and its marks are the means around their 10% and 90% points. Its count includes its share of the bonds, so a formally empty shell has one too.", "Energies are from the valence-band top, and states are counted down to −12 eV. A shell may have gaps between its marks, so its centre is a mean and needn't be a level. Weight in a distant band can pull a mark far out, and the centre too.", "The shares of the highest filled and the lowest empty state are means over any states that are degenerate with them. Those within 0.3 eV can differ, since a flatter band nearby can outweigh that state.", "The rest of the states lies in shells that aren't named, such as most elements' outer s, or in no orbital, as between the atoms. Most metals' empty p shells aren't projected on, so their neighbours' counts and shares take in part of that weight.", "The remaining notes are on the crystal's structure and ground state.", "Without a U, the gap in r²SCAN+rVV10 of a compound with moments on an open d shell can be several times too narrow.", "r²SCAN+rVV10 can choose the wrong magnetic order, or give one to a crystal that really has none."], "caution": "Some of these results are doubtful; see the notes after them.", "structure": {"cell": {"a": 9.733, "c": 13.739}, "sites": [["N", "8i", 0.2513, 0.2513, 0.3395], ["H", "8i", 0.1761, 0.1761, 0.8267], ["H", "16j", 0.0765, 0.3584, 0.8903], ["H", "16j", 0.1211, 0.2783, 0.4631], ["Fe", "8i", 0.1945, 0.1945, 0.1866], ["Mo", "2a", 0, 0, 0], ["C", "16j", 0.0001, 0.2808, 0.6671], ["C", "16j", 0.1314, 0.3117, 0.3876], ["O", "8i", 0.1057, 0.1057, 0.074], ["O", "16j", 0.0075, 0.221, 0.2518], ["O", "16j", 0.1113, 0.3195, 0.6288]], "relaxed_in": "r²SCAN+rVV10", "starting_structure": "a measured one from the Crystallography Open Database"}, "values": {"filled_shells": {"N 2p": {"electrons_per_atom": 3.7, "centre_eV": -6.5, "lower_mark_eV": -10.1, "upper_mark_eV": -2.5}, "H 1s": {"electrons_per_atom": 0.6, "centre_eV": -7.11, "lower_mark_eV": -10.2, "upper_mark_eV": -4.4}, "Fe 3d": {"electrons_per_atom": 5.9, "centre_eV": -4.44, "lower_mark_eV": -7.3, "upper_mark_eV": -1.2}, "Mo 4d": {"electrons_per_atom": 3.5, "centre_eV": -6.49, "lower_mark_eV": -7.6, "upper_mark_eV": -4.1}, "C 2p": {"electrons_per_atom": 2.2, "centre_eV": -7.46, "lower_mark_eV": -9.7, "upper_mark_eV": -4.2}, "O 2p": {"electrons_per_atom": 4.7, "centre_eV": -5.49, "lower_mark_eV": -9.4, "upper_mark_eV": -3.1}}, "shares_within_0.3_eV_of_the_valence_band_top_percent": {"Fe 3d": 86, "Mo 4d": 6, "O 2p": 6, "C 2p": 1, "the rest": 1}, "shares_within_0.3_eV_of_the_conduction_band_bottom_percent": {"Fe 3d": 90, "O 2p": 8, "C 2p": 1, "the rest": 1}, "shares_of_the_highest_filled_state_percent": {"Fe 3d": 86, "O 2p": 6, "Mo 4d": 6, "C 2p": 1, "the rest": 1}, "shares_of_the_lowest_empty_state_percent": {"Fe 3d": 90, "O 2p": 8, "the rest": 1}}, "ground_state": {"method": "r²SCAN+rVV10", "program": "our DFT code", "energy_above_hull_meV_per_atom": 147, "magnetic_order": "antiferromagnetic"}, "notes_on_the_results": {"notes": ["What a shell has below the lowest energy that is counted, as in the 2s bands of N, O and F, is left out, so its count can be short. That limit may run through a band here, so the marks and centres of N 2p and H 1s may depend on it.", "The remaining notes are on the crystal's structure and ground state.", "In its magnetic order, a distortion strains the crystal by up to 0.3% and shifts atoms by up to 0.09 Å, which is averaged out in the structure that is given."]}, "run_times": {"this_property": ["Our DFT code, r²SCAN+rVV10 single point with density of states (65 atoms, 5×5×5 k-mesh, 8×8×8 k-mesh for the density of states, spin-polarised): 17 min on 16 vCPUs (AMD EPYC)."]}}